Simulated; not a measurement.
{"material": "amorphous Si₆₄Al₁₈Mg₁₁La₇ oxynitride with 25% N", "family": "silicate glasses and oxynitrides", "design": {"base": "Si", "second": "Mg", "second_percent": 11, "third": "La", "third_percent": 7, "fourth": "Al", "fourth_percent": 18, "nitrogen": 25}, "nominal_atomic_percent": {"Al": 7.01, "La": 2.72, "Mg": 4.28, "N": 15.27, "O": 45.8, "Si": 24.91}, "method": "One cell of this glass, which learned potentials quenched from the melt and DFT then relaxed. One cell's values scatter about the glass's. Springs kept the hot anions from pairing. So fast a quench leaves more disorder than a real glass has, and the composition may really crystallise or unmix. VASP then calculated the cells in r²SCAN+rVV10 at one k-point, without spin. A cell counts as relaxed if no force is over 0.15 eV/Å. A learned potential proposes how the ions follow a strain or a field, and directions in which it slides are pinned. That can leave one cell's modulus a fifth too high. The moduli are Voigt's averages, an upper bound. Neighbours are counted within 1.32 times the cation's usual distance to its three nearest anions, and their means are over the cations. The mean bond length averages each kind of bond's median. The formation energy is from the elements' crystals and molecules, whose runs had their own cutoff and k-meshes, with no correction. ε∞ and the Born charges are plain r²SCAN's. The spectrum is VASP's r²SCAN+U, with a U of 3 eV on La's 4f shell, in Dudarev's form. It is of independent electrons on a 2×2×2 mesh, with the empty bands raised by HSE06's shift from r²SCAN+U's levels. Tauc's line is fitted where α is 30,000 to 200,000 per cm, and no gap is given where it ends well below the cells' lowest transitions. The index is at 633 nm, from ε∞ in a finite field, with that spectrum's dispersion.", "check_against_measurements": {"summary": "Against measurements on dense films and bulk glasses of oxides and oxynitrides, this method's mean error, and its root-mean-square error in a change, were: density 1% low and 5% (45 cases); Young's modulus 18% low and 21% (29 cases); index 1% high and 3% (34 cases); dielectric constant κ 3% low and 37% (76 cases); Tauc gap 13% low and 23% (31 cases, and 1 with no value). Over amorphous materials of all sorts, they were 1% high and 2% for 50 bond lengths, and 1% high and 13% for 53 coordination numbers. No formation energy or thermal conductivity was compared. Those cases had no U on La, so the Tauc gap and the index with it haven't been compared with measurements.", "properties": {"density": {"bar": "met", "least_change_taken_as_resolved": "12%"}, "Young's modulus": {"bar": "missed, with an error in a change of 21% (23% among films), against a bar of 11% and 64% for predicting no change", "least_change_taken_as_resolved": "26%"}, "refractive index": {"bar": "missed, with an error in a change of 4.1% among films, against a bar of 3.5% and 19% for predicting no change", "least_change_taken_as_resolved": "7%"}, "dielectric constant κ": {"bar": "missed, with an error in a change of 37% (45% among films), against a bar of 15% and 90% for predicting no change", "least_change_taken_as_resolved": "45%"}, "Tauc gap": {"bar": "missed, with an error in a change of 23%, against a bar of 9% and 39% for predicting no change", "least_change_taken_as_resolved": "26%"}, "mean bond length": {"bar": "missed, with an error in a change of 2.7% among films, against a bar of 2% and 22% for predicting no change", "least_change_taken_as_resolved": "4%"}, "mean coordination number": {"bar": "missed, with an error in a change of 13% (15% among films), against a bar of 10% and 69% for predicting no change", "least_change_taken_as_resolved": "17%"}}}, "atoms_in_the_cell": {"Al": 8, "La": 3, "Mg": 4, "N": 15, "O": 46, "Si": 24}, "density_g_per_cm3": 2.974, "youngs_modulus_gpa": 99.643, "mean_coordination": 4.205, "mean_bond_length_angstrom": 1.831, "formation_energy_ev_per_atom": -2.568, "static_dielectric_constant": 6.94, "refractive_index": 1.682, "tauc_gap_ev": 5.239, "bulk_modulus_gpa": 69.875, "shear_modulus_gpa": 39.468, "electronic_dielectric_constant": 2.779, "hse06_gap_between_levels_at_gamma_ev": 4.812, "failures": [], "structure_from_the_learned_potential": {"cubic_cell_side_angstrom": 10.959, "positions_angstrom": {"Al": [[1.698, 3.182, 8.016], [3.97, 5.04, 0.843], [1.021, 7.826, 7.456], [3.977, 9.12, 3.773], [4.572, 0.651, 0.35], [9.681, 5.675, 0.003], [2.259, 10.394, 6.187], [8.073, 0.914, 6.743]], "La": [[0.893, 0.585, 10.061], [6.972, 3.324, 2.082], [9.424, 9.279, 1.054]], "Mg": [[5.272, 8.239, 0.295], [6.446, 10.024, 7.734], [6.965, 9.798, 4.256], [2.276, 4.343, 3.165]], "N": [[3.301, 6.035, 2.463], [10.166, 8.071, 7.284], [8.169, 0.368, 0.154], [0.641, 1.531, 7.88], [9.442, 2.1, 6.588], [3.111, 8.962, 2.157], [1.084, 7.254, 3.15], [8.338, 8.528, 4.97], [5.522, 6.388, 1.356], [0.881, 0.484, 5.399], [3.205, 3.495, 6.939], [6.651, 0.173, 5.921], [3.626, 0.652, 6.157], [7.437, 7.94, 0.184], [9.504, 10.464, 6.827]], "O": [[9.127, 3.04, 1.808], [3.099, 5.386, 10.319], [1.684, 9.485, 7.527], [2.909, 0.211, 0.555], [0.271, 4.578, 2.705], [7.362, 6.023, 5.212], [0.556, 2.485, 0.891], [5.06, 7.755, 3.84], [6.389, 6.82, 8.917], [7.386, 3.517, 4.286], [7.983, 8.883, 8.633], [4.22, 6.089, 7.598], [5.204, 3.957, 8.763], [4.019, 7.698, 9.73], [1.54, 6.961, 8.837], [9.708, 6.272, 4.036], [7.486, 0.747, 8.441], [5.411, 5.06, 3.747], [5.015, 10.477, 4.057], [1.438, 7.012, 5.928], [10.249, 9.815, 9.626], [4.914, 2.223, 4.86], [2.565, 9.084, 4.853], [10.941, 8.977, 4.804], [1.949, 2.932, 9.756], [1.908, 7.413, 0.442], [0.124, 4.039, 7.959], [2.578, 3.865, 1.272], [10.144, 6.756, 1.385], [0.23, 4.79, 10.84], [2.339, 2.663, 4.472], [5.82, 1.211, 1.544], [0.662, 10.167, 1.234], [7.645, 7.103, 2.769], [5.141, 3.785, 0.443], [2.203, 0.435, 3.045], [7.076, 2.706, 10.192], [7.476, 10.106, 2.367], [4.677, 1.624, 9.903], [5.588, 10.143, 0.297], [0.069, 2.07, 3.39], [9.081, 6.552, 9.57], [8.052, 5.291, 0.802], [5.108, 8.71, 7.551], [5.713, 4.361, 6.298], [9.486, 2.198, 9.408]], "Si": [[6.852, 10.924, 1.126], [4.548, 4.497, 7.397], [9.697, 8.916, 5.858], [7.225, 6.63, 1.252], [10.726, 6.202, 2.798], [1.267, 7.997, 4.701], [2.565, 6.861, 10.008], [8.256, 7.002, 4.299], [10.693, 0.844, 6.56], [6.525, 4.662, 4.949], [4.9, 6.407, 2.963], [5.146, 0.613, 5.303], [2.166, 10.357, 1.783], [8.057, 1.442, 9.824], [1.329, 1.349, 4.067], [9.574, 9.316, 8.251], [7.754, 7.466, 9.536], [10.22, 2.686, 7.988], [4.949, 7.352, 8.325], [5.478, 3.015, 10.01], [3.482, 2.322, 5.708], [2.355, 7.416, 2.006], [1.42, 3.722, 0.113], [10.63, 3.036, 2.173]]}}, "structure_relaxed_by_dft": {"cubic_cell_side_angstrom": 10.948, "positions_angstrom": {"Al": [[1.701, 3.156, 8.079], [3.933, 5.028, 0.823], [0.999, 7.824, 7.452], [3.984, 9.109, 3.776], [4.622, 0.668, 0.364], [9.669, 5.621, 10.945], [2.253, 10.391, 6.153], [8.048, 0.973, 6.736]], "La": [[1.375, 0.057, 9.617], [6.93, 3.346, 2.101], [9.473, 9.34, 0.959]], "Mg": [[5.302, 8.228, 0.272], [6.436, 10.059, 7.74], [6.968, 9.834, 4.243], [2.264, 4.319, 3.14]], "N": [[3.3, 6.014, 2.463], [10.156, 8.09, 7.242], [8.177, 0.37, 0.138], [0.62, 1.505, 7.903], [9.443, 2.125, 6.606], [3.096, 8.958, 2.175], [1.079, 7.246, 3.149], [8.306, 8.528, 4.948], [5.508, 6.385, 1.322], [0.867, 0.474, 5.418], [3.181, 3.494, 6.954], [6.636, 0.212, 5.915], [3.609, 0.664, 6.179], [7.449, 7.944, 0.187], [9.458, 10.466, 6.787]], "O": [[9.08, 3.093, 1.846], [3.19, 5.413, 10.239], [1.7, 9.539, 7.586], [2.978, 0.221, 0.577], [0.266, 4.569, 2.754], [7.352, 6.019, 5.238], [0.54, 2.414, 1.037], [5.041, 7.731, 3.843], [6.367, 6.847, 8.914], [7.373, 3.492, 4.329], [7.964, 8.884, 8.621], [4.199, 6.11, 7.596], [5.204, 3.967, 8.759], [4.001, 7.775, 9.699], [1.527, 7.039, 8.863], [9.694, 6.284, 4.049], [7.482, 0.773, 8.436], [5.443, 5.051, 3.718], [5.002, 10.476, 4.066], [1.456, 7.046, 5.938], [10.281, 9.811, 9.54], [4.873, 2.235, 4.847], [2.565, 9.089, 4.864], [10.928, 8.985, 4.78], [1.955, 2.82, 9.794], [1.925, 7.376, 0.451], [0.162, 4.033, 7.977], [2.54, 3.88, 1.244], [10.131, 6.709, 1.38], [0.198, 4.683, 10.833], [2.311, 2.647, 4.459], [5.853, 1.208, 1.565], [0.746, 10.091, 1.043], [7.601, 7.034, 2.778], [5.08, 3.742, 0.466], [2.087, 0.427, 3.022], [7.034, 2.704, 10.227], [7.512, 10.094, 2.367], [4.678, 1.594, 9.863], [5.612, 10.132, 0.3], [10.902, 2.07, 3.5], [9.087, 6.554, 9.558], [8.023, 5.278, 0.76], [5.097, 8.74, 7.519], [5.665, 4.375, 6.288], [9.399, 2.333, 9.4]], "Si": [[6.883, 10.908, 1.125], [4.517, 4.507, 7.405], [9.668, 8.922, 5.817], [7.217, 6.619, 1.235], [10.707, 6.19, 2.805], [1.264, 7.999, 4.682], [2.589, 6.863, 9.996], [8.228, 6.992, 4.294], [10.656, 0.866, 6.561], [6.515, 4.66, 4.96], [4.905, 6.395, 2.938], [5.128, 0.633, 5.308], [2.171, 10.354, 1.753], [8.054, 1.479, 9.824], [1.267, 1.349, 4.077], [9.53, 9.321, 8.199], [7.754, 7.461, 9.533], [10.208, 2.701, 8.024], [4.935, 7.38, 8.305], [5.447, 3.01, 10.006], [3.448, 2.334, 5.712], [2.366, 7.404, 2.017], [1.343, 3.561, 0.154], [10.576, 3.03, 2.244]]}}, "run_times": ["melt and quench on the learned potential PET-MAD-S 1.6 (with VASP's single points, to correct its pressure), 6 runs (100 to 103 atoms): 4,773 to 7,863 s each on 4 vCPUs (AMD EPYC).", "r²SCAN+rVV10 relaxation in VASP, 6 runs (100 to 103 atoms): 232 to 613 s each on 16 vCPUs (AMD EPYC, Intel Xeon).", "r²SCAN response to a field in VASP, 4 runs (100 to 103 atoms): 1,435 to 3,998 s each on 16 vCPUs (AMD EPYC).", "r²SCAN+rVV10 force constants in VASP, 4 runs (100 to 103 atoms): 608 to 722 s each on 16 vCPUs (AMD EPYC).", "r²SCAN+rVV10 elastic constants in VASP, 6 runs (100 to 103 atoms): 733 to 987 s each on 16 vCPUs (AMD EPYC, Intel Xeon).", "HSE06 levels in VASP, 4 runs (100 to 103 atoms): 152 to 198 s each on 16 vCPUs (AMD EPYC).", "r²SCAN+U levels in VASP, 4 runs (100 to 103 atoms): 156 to 212 s each on 4 vCPUs (AMD EPYC).", "r²SCAN+U optical spectrum in VASP, 4 runs (100 to 103 atoms): 438 to 540 s each on 16 vCPUs (AMD EPYC)."]}